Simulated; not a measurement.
{"series": "Responses to fields and strains: AlN with n Y on cation sites, in a cell of 48 formula units, as a film at -1% strain", "what_changes": "the number n", "about": "These values are gathered from the members' own records, and the series may have further members that aren't given here. A pair of members is compared in the methods that have both. The methods disagree on it if two put it in opposite orders, each by more than any stated margin, and it's otherwise too close to tell if one is within that margin. Signs are counted likewise. A percentage is null where the mean size is within the margin. Agreement between methods doesn't show that they're right.", "quantities": [{"quantity": "the wurtzite phase's static permittivity along c", "methods_and_checks": ["DFT, for one domain at 0 K, from structures that the learned potential PET-MAD proposed. Each functional has its own relaxations. Against measurements, the static permittivity of stress-free cells in r²SCAN+rVV10 had errors of −35 to +15% (9 values) in AlN and its alloys."], "members": [{"member": "n = 0 (Al48N48)", "r²SCAN+rVV10": 8.97, "r²SCAN": 9.0, "PBEsol": 9.59, "LDA": 9.34}, {"member": "n = 4 (Al44Y4N48)", "r²SCAN+rVV10": 10.01, "r²SCAN": 10.05, "PBEsol": 10.67, "LDA": 10.41}, {"member": "n = 8 (Al40Y8N48)", "r²SCAN+rVV10": 11.05, "r²SCAN": 11.11, "PBEsol": 11.76, "LDA": 11.48}, {"member": "n = 16 (Al32Y16N48)", "r²SCAN+rVV10": 13.17, "r²SCAN": 13.24, "PBEsol": 13.88, "LDA": 13.57}], "agreement": {"margin": 0.05, "all methods": {"on_each_member's_sign": {"agree": 4, "disagree": 0}, "on_each_pair's_order": {"agree": 6, "disagree": 0}}, "r²SCAN against r²SCAN+rVV10": {"on_each_member's_sign": {"agree": 4, "disagree": 0}, "on_each_pair's_order": {"agree": 6, "disagree": 0}, "mean_difference": 0.05, "mean_absolute_difference_as_percent_of_the_mean_size": 0.5, "mean_absolute_difference_in_changes_between_members_as_percent_of_their_mean_size": 1.0}, "PBEsol against r²SCAN+rVV10": {"on_each_member's_sign": {"agree": 4, "disagree": 0}, "on_each_pair's_order": {"agree": 6, "disagree": 0}, "mean_difference": 0.675, "mean_absolute_difference_as_percent_of_the_mean_size": 6.2, "mean_absolute_difference_in_changes_between_members_as_percent_of_their_mean_size": 2.3}, "LDA against r²SCAN+rVV10": {"on_each_member's_sign": {"agree": 4, "disagree": 0}, "on_each_pair's_order": {"agree": 6, "disagree": 0}, "mean_difference": 0.4, "mean_absolute_difference_as_percent_of_the_mean_size": 3.7, "mean_absolute_difference_in_changes_between_members_as_percent_of_their_mean_size": 1.3}}}, {"quantity": "the wurtzite phase's e33, in C/m²", "methods_and_checks": ["DFT, for one domain at 0 K, from structures that the learned potential PET-MAD proposed. Each functional has its own relaxations. Against measurements, the constants e of stress-free cells in r²SCAN+rVV10 had errors of −13 to +24% (14 values) in AlN and its alloys."], "members": [{"member": "n = 0 (Al48N48)", "r²SCAN+rVV10": 1.34, "r²SCAN": 1.29, "PBEsol": 1.4, "LDA": 1.46}, {"member": "n = 4 (Al44Y4N48)", "r²SCAN+rVV10": 1.52, "r²SCAN": 1.47, "PBEsol": 1.59, "LDA": 1.66}, {"member": "n = 8 (Al40Y8N48)", "r²SCAN+rVV10": 1.59, "r²SCAN": 1.54, "PBEsol": 1.68, "LDA": 1.75}, {"member": "n = 16 (Al32Y16N48)", "r²SCAN+rVV10": 1.91, "r²SCAN": 1.84, "PBEsol": 2.0, "LDA": 2.09}], "agreement": {"margin": 0.015, "all methods": {"on_each_member's_sign": {"agree": 4, "disagree": 0}, "on_each_pair's_order": {"agree": 6, "disagree": 0}}, "r²SCAN against r²SCAN+rVV10": {"on_each_member's_sign": {"agree": 4, "disagree": 0}, "on_each_pair's_order": {"agree": 6, "disagree": 0}, "mean_difference": -0.055, "mean_absolute_difference_as_percent_of_the_mean_size": 3.5, "mean_absolute_difference_in_changes_between_members_as_percent_of_their_mean_size": 3.4}, "PBEsol against r²SCAN+rVV10": {"on_each_member's_sign": {"agree": 4, "disagree": 0}, "on_each_pair's_order": {"agree": 6, "disagree": 0}, "mean_difference": 0.0775, "mean_absolute_difference_as_percent_of_the_mean_size": 4.9, "mean_absolute_difference_in_changes_between_members_as_percent_of_their_mean_size": 6.2}, "LDA against r²SCAN+rVV10": {"on_each_member's_sign": {"agree": 4, "disagree": 0}, "on_each_pair's_order": {"agree": 6, "disagree": 0}, "mean_difference": 0.15, "mean_absolute_difference_as_percent_of_the_mean_size": 9.4, "mean_absolute_difference_in_changes_between_members_as_percent_of_their_mean_size": 11.2}}}, {"quantity": "the wurtzite phase's d33 with its plane clamped, in pm/V", "methods_and_checks": ["DFT, for one domain at 0 K, from structures that the learned potential PET-MAD proposed. Each functional has its own relaxations. Against measurements, the constants d of stress-free cells in r²SCAN+rVV10 had errors of −22 to +28% (9 values) in AlN and its alloys."], "members": [{"member": "n = 0 (Al48N48)", "r²SCAN+rVV10": 3.23, "r²SCAN": 3.13, "PBEsol": 3.67, "LDA": 3.65}, {"member": "n = 4 (Al44Y4N48)", "r²SCAN+rVV10": 4.32, "r²SCAN": 4.2, "PBEsol": 4.92, "LDA": 4.9}, {"member": "n = 8 (Al40Y8N48)", "r²SCAN+rVV10": 5.13, "r²SCAN": 4.98, "PBEsol": 5.9, "LDA": 5.89}, {"member": "n = 16 (Al32Y16N48)", "r²SCAN+rVV10": 7.96, "r²SCAN": 7.69, "PBEsol": 9.08, "LDA": 9.06}], "agreement": {"margin": 0.05, "all methods": {"on_each_member's_sign": {"agree": 4, "disagree": 0}, "on_each_pair's_order": {"agree": 6, "disagree": 0}}, "r²SCAN against r²SCAN+rVV10": {"on_each_member's_sign": {"agree": 4, "disagree": 0}, "on_each_pair's_order": {"agree": 6, "disagree": 0}, "mean_difference": -0.16, "mean_absolute_difference_as_percent_of_the_mean_size": 3.1, "mean_absolute_difference_in_changes_between_members_as_percent_of_their_mean_size": 3.6}, "PBEsol against r²SCAN+rVV10": {"on_each_member's_sign": {"agree": 4, "disagree": 0}, "on_each_pair's_order": {"agree": 6, "disagree": 0}, "mean_difference": 0.733, "mean_absolute_difference_as_percent_of_the_mean_size": 14.2, "mean_absolute_difference_in_changes_between_members_as_percent_of_their_mean_size": 14.7}, "LDA against r²SCAN+rVV10": {"on_each_member's_sign": {"agree": 4, "disagree": 0}, "on_each_pair's_order": {"agree": 6, "disagree": 0}, "mean_difference": 0.715, "mean_absolute_difference_as_percent_of_the_mean_size": 13.9, "mean_absolute_difference_in_changes_between_members_as_percent_of_their_mean_size": 14.8}}}, {"quantity": "the wurtzite phase's thickness coupling kt², in %", "methods_and_checks": ["DFT, for one domain at 0 K, from structures that the learned potential PET-MAD proposed. Each functional has its own relaxations. Against measurements, the coupling of stress-free cells in r²SCAN+rVV10 had errors of −4 to +94% (7 values) in AlN and its alloys."], "members": [{"member": "n = 0 (Al48N48)", "r²SCAN+rVV10": 5.2, "r²SCAN": 4.8, "PBEsol": 5.7, "LDA": 6.1}, {"member": "n = 4 (Al44Y4N48)", "r²SCAN+rVV10": 6.9, "r²SCAN": 6.5, "PBEsol": 7.7, "LDA": 8.1}, {"member": "n = 8 (Al40Y8N48)", "r²SCAN+rVV10": 7.7, "r²SCAN": 7.2, "PBEsol": 8.7, "LDA": 9.2}, {"member": "n = 16 (Al32Y16N48)", "r²SCAN+rVV10": 11.5, "r²SCAN": 10.8, "PBEsol": 12.9, "LDA": 13.6}], "agreement": {"margin": 0.15, "all methods": {"on_each_member's_sign": {"agree": 4, "disagree": 0}, "on_each_pair's_order": {"agree": 6, "disagree": 0}}, "r²SCAN against r²SCAN+rVV10": {"on_each_member's_sign": {"agree": 4, "disagree": 0}, "on_each_pair's_order": {"agree": 6, "disagree": 0}, "mean_difference": -0.5, "mean_absolute_difference_as_percent_of_the_mean_size": 6.4, "mean_absolute_difference_in_changes_between_members_as_percent_of_their_mean_size": 5.1}, "PBEsol against r²SCAN+rVV10": {"on_each_member's_sign": {"agree": 4, "disagree": 0}, "on_each_pair's_order": {"agree": 6, "disagree": 0}, "mean_difference": 0.925, "mean_absolute_difference_as_percent_of_the_mean_size": 11.8, "mean_absolute_difference_in_changes_between_members_as_percent_of_their_mean_size": 14.7}, "LDA against r²SCAN+rVV10": {"on_each_member's_sign": {"agree": 4, "disagree": 0}, "on_each_pair's_order": {"agree": 6, "disagree": 0}, "mean_difference": 1.42, "mean_absolute_difference_as_percent_of_the_mean_size": 18.2, "mean_absolute_difference_in_changes_between_members_as_percent_of_their_mean_size": 19.8}}}, {"quantity": "the wurtzite phase's C33, in GPa", "methods_and_checks": ["DFT, for one domain at 0 K, from structures that the learned potential PET-MAD proposed. Each functional has its own relaxations. Against measurements, the stiffness of stress-free cells in r²SCAN+rVV10 had errors of −16 to +14% (19 values) in AlN and its alloys."], "members": [{"member": "n = 0 (Al48N48)", "r²SCAN+rVV10": 414.0, "r²SCAN": 413.0, "PBEsol": 383.0, "LDA": 401.0}, {"member": "n = 4 (Al44Y4N48)", "r²SCAN+rVV10": 351.0, "r²SCAN": 350.0, "PBEsol": 324.0, "LDA": 339.0}, {"member": "n = 8 (Al40Y8N48)", "r²SCAN+rVV10": 309.0, "r²SCAN": 309.0, "PBEsol": 284.0, "LDA": 297.0}, {"member": "n = 16 (Al32Y16N48)", "r²SCAN+rVV10": 240.0, "r²SCAN": 240.0, "PBEsol": 221.0, "LDA": 230.0}], "agreement": {"margin": 1.5, "all methods": {"on_each_member's_sign": {"agree": 4, "disagree": 0}, "on_each_pair's_order": {"agree": 6, "disagree": 0}}, "r²SCAN against r²SCAN+rVV10": {"on_each_member's_sign": {"agree": 4, "disagree": 0}, "on_each_pair's_order": {"agree": 6, "disagree": 0}, "mean_difference": -0.5, "mean_absolute_difference_as_percent_of_the_mean_size": 0.2, "mean_absolute_difference_in_changes_between_members_as_percent_of_their_mean_size": 0.7}, "PBEsol against r²SCAN+rVV10": {"on_each_member's_sign": {"agree": 4, "disagree": 0}, "on_each_pair's_order": {"agree": 6, "disagree": 0}, "mean_difference": -25.5, "mean_absolute_difference_as_percent_of_the_mean_size": 7.8, "mean_absolute_difference_in_changes_between_members_as_percent_of_their_mean_size": 6.7}, "LDA against r²SCAN+rVV10": {"on_each_member's_sign": {"agree": 4, "disagree": 0}, "on_each_pair's_order": {"agree": 6, "disagree": 0}, "mean_difference": -11.8, "mean_absolute_difference_as_percent_of_the_mean_size": 3.6, "mean_absolute_difference_in_changes_between_members_as_percent_of_their_mean_size": 1.6}}}]}